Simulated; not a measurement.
{"formula": "Li2PtS2", "space_group": "Immm", "property": "Bader charges", "method": {"name": "r²SCAN, with Bader's analysis of the density", "program": "our DFT code", "known_error": "In our tests on over 100 crystals, our DFT code's and VASP's mean charges of an element differed by 0.01 e in the median, and by about 0.3 e at most, in perchlorates, where our DFT code's match a calculation with all the electrons."}, "notes": ["A Bader charge is not an oxidation state: in a salt it's usually smaller, and in an alloy it also counts how the atoms share the space.", "Our own script averages the atoms' charges, and gives any maximum of the density on a bond between two like atoms of a non-metal or metalloid to those atoms.", "The values leave out spin–orbit coupling."], "structure": {"cell": {"a": 3.469, "b": 4.054, "c": 11.922}, "sites": [["Li", "4i", 0, 0, 0.3424], ["Pt", "2b", 0, 0.5, 0.5], ["S", "4i", 0, 0, 0.1324]], "relaxed_in": "r²SCAN", "starting_structure": "a calculated one from the Alexandria database"}, "values": {"mean_charges_e": {"Li": 0.9, "Pt": 0.03, "S": -0.91}, "mean_basin_volumes_Å3": {"Li": 3.6, "Pt": 22.7, "S": 26.9}}, "ground_state": {"method": "r²SCAN", "program": "our DFT code", "energy_above_hull_meV_per_atom": 57, "magnetic_order": "none"}, "notes_on_the_results": {"notes": ["The remaining notes are on the crystal's structure and ground state.", "At its size, the gap in r²SCAN is typically 20 to 40% too narrow, by our tests, and can be under half the real one."]}, "run_times": {"this_property": ["Our DFT code, r²SCAN single point with Bader charges (5 atoms, 480 k-points): 10 s on 4 vCPUs (Intel Xeon)."]}}